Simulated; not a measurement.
{"formula": "Cd2Sb3Br", "space_group": "C2/c", "property": "Bader charges", "method": {"name": "r²SCAN+rVV10, with Bader's analysis of the density", "program": "our DFT code", "known_error": "In our tests on over 100 crystals, our DFT code's and VASP's mean charges of an element differed by 0.01 e in the median, and by about 0.3 e at most, in perchlorates, where our DFT code's match a calculation with all the electrons."}, "notes": ["A Bader charge is not an oxidation state: in a salt it's usually smaller, and in an alloy it also counts how the atoms share the space.", "Our own script averages the atoms' charges, and gives any maximum of the density on a bond between two like atoms of a non-metal or metalloid to those atoms.", "The values leave out spin–orbit coupling.", "The remaining notes are on the crystal's structure and ground state.", "Without spin–orbit coupling, a narrow gap in r²SCAN+rVV10 of a compound of Sb, Te, Hg or Tl can be too wide as well as too narrow."], "structure": {"cell": {"a": 8.668, "b": 10.318, "c": 8.8, "beta": 102.18}, "sites": [["Cd", "8f", 0.2321, 0.1501, 0.2993], ["Sb", "4e", 0, 0.7776, 0.25], ["Sb", "8f", 0.1471, 0.0472, 0.9819], ["Br", "4e", 0, 0.3389, 0.25]], "relaxed_in": "r²SCAN+rVV10", "starting_structure": "a calculated one, made by putting other elements into a structure from the Materials Project or the Crystallography Open Database and relaxing it with the learned potential PET-OMat"}, "values": {"mean_charges_e": {"Cd": 0.5, "Sb": -0.13, "Br": -0.63}, "mean_basin_volumes_Å3": {"Cd": 24.4, "Sb": 34.8, "Br": 38.9}}, "ground_state": {"method": "r²SCAN+rVV10", "program": "our DFT code", "energy_above_hull_meV_per_atom": 20, "magnetic_order": "none"}, "run_times": {"this_property": ["Our DFT code, r²SCAN+rVV10 single point with Bader charges (12 atoms, 120 k-points): 16 s on 16 vCPUs (Intel Xeon)."]}}